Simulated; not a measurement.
{"formula": "Rh4Pt3", "space_group": "Imm2", "property": "magnetic ground state among collinear orders", "method": {"name": "r²SCAN", "program": "dft", "known_error": "On metals with no moment on V to Ni or in an f shell in our tests, it told rightly whether a magnet has a net moment or is an antiferromagnet in 4 of 7, gave moments to 7 of 18 that have no magnetic order, and made weak magnets' moments several times too large. Its competing phases and elements may have used any of our builds. Put on one zero, their energies agreed within 0.13 meV per atom in nine of ten, but about one magnetic run in fifty ended in another state."}, "notes": ["The moments are spins alone, and a site's is that within a sphere whose radius is about 0.4 of its atom's shortest bond.", "A label such as Rh2 counts that element's sites, in the structure's order.", "The values with spin–orbit coupling rest on a further run, with no atom moved and the spins started along c. All the others leave it out."], "caution": "Some of these results are doubtful; see the notes after them.", "values": {"magnetic_order": "antiferromagnetic", "kind_of_order_is_decided_in_this_method": false, "net_moment_μB_per_formula_unit": 0.0, "site_moments_μB": {"Rh2": [0.04, -0.04], "Rh3": [0.45, -0.45], "Rh4": [0.03, -0.03], "Pt1": [0.05, -0.05], "Pt2": [0.13, -0.13], "Pt3": [0.16, -0.16]}, "with_spin_orbit": {"sizes_of_spin_moments_μB": {"Rh": 0.0, "Pt": 0.0}}, "without_it_on_the_same_k_points": {"sizes_of_spin_moments_μB": {"Rh": {"from": 0.01, "to": 0.42}, "Pt": {"from": 0.04, "to": 0.15}}}, "list_of_orders": [{"order": "another order (0.1 μB on Pt)", "energy_meV_per_magnetic_atom": -1.9}, {"order": "parallel spins (0.3 μB on Rh and 0.1 μB on Pt)", "energy_meV_per_magnetic_atom": 0}, {"order": "no moments", "energy_meV_per_magnetic_atom": 0.7}]}, "structure": {"cell": {"a": 2.728, "b": 3.853, "c": 19.176}, "sites": [["Rh", "2a", 0, 0, 0], ["Rh", "2a", 0, 0, 0.1372], ["Rh", "2a", 0, 0, 0.2805], ["Rh", "2a", 0, 0, 0.5684], ["Pt", "2a", 0, 0, 0.4278], ["Pt", "2a", 0, 0, 0.7089], ["Pt", "2a", 0, 0, 0.8529]], "relaxed_in": "r²SCAN", "starting_structure": "a calculated one from the Alexandria database"}, "ground_state": {"method": "r²SCAN", "program": "dft", "energy_above_hull_meV_per_atom": 11}, "notes_on_the_results": {"notes": ["By their coarse meshes of k-points, the list's energies can be several meV off.", "The magnetic order is undecided, since the lowest states are too close to rank with confidence. One of them has a net moment of 0.9 μB per formula unit, and the values are for another. Spins are parallel out to 9.44 Å, and opposed in all of the Rh3–Rh3 pairs at 9.87 Å and in all at 10.60 Å. The spins form alternating (001) layers, 9.6 Å apart. DFT often gives a metal weak moments that the real one lacks, so this one's may not be real.", "This is the lowest state found from seven collinear starts. The list's distances and energies, per magnetic atom, are from rougher runs with fewer k-points, on the structure relaxed from parallel spins. With the full k-points, and relaxed only where that promised a gain, this state lies 1.4 meV per magnetic atom below parallel spins. Relaxing this order promised next to no gain, so its structure is the one to which the parallel start relaxed. The order that is lowest in the list ends 1.4 meV per magnetic atom above this one. The atoms that count as magnetic here are 1/4 of the Rh.", "The moments vanish in a run with spin–orbit coupling, so the magnetic order that is given may exist only without it."]}}